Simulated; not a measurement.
{"formula": "InTiSnCl6", "space_group": "C2", "property": "relaxed structure and formation energy", "method": {"name": "r²SCAN+U+rVV10 (U = 1.4 eV on Ti)", "program": "dft", "known_error": "On oxides and halides with a U in our tests, it missed measured formation enthalpies by 0.03 eV per atom and volumes by 2% on average. Its competing phases and elements may have used any of our builds. Put on one zero, their energies agreed within 0.13 meV per atom in nine of ten, but about one magnetic run in fifty ended in another state."}, "notes": ["A learned potential took the relaxation's first steps, and DFT finished it. No distortion of lower symmetry was looked for, except any that an order of spins or orbitals brings, so the crystal may be unstable against one.", "The values with spin–orbit coupling rest on a further run, with no atom moved and the spins started along c. All the others leave it out.", "The hull is built from a list of measured and predicted phases of these elements, in the same method. Most of those were relaxed by a learned potential and then loosely by DFT, which in a few left the potential's cell as it was.", "The energies of the metals with a U, and of O₂, F₂ and Cl₂, each have a shift that is fitted to measured formation enthalpies.", "A label such as Cl1 counts that element's sites, in the structure's order.", "The formation energy is relative to fcc In, Ti's fitted energy, grey Sn and Cl₂'s fitted energy.", "Our list of phases has no other structure of this formula, so none was compared.", "In our tests on five chlorides and bromides, the gap in r²SCAN with a U was up to 1.5 eV too narrow.", "r²SCAN+U+rVV10 can choose the wrong magnetic order, or give one to a crystal that really has none.", "A U can give moments to a compound with one d electron that really has none, as it does the metal SrVO₃, and VO₂, whose ions really pair.", "With a U, an order of the d orbitals can distort a crystal far more than it really does."], "caution": "Some of these results are doubtful; see the notes after them.", "values": {"formation_energy_eV_per_atom": -1.401, "energy_above_hull_meV_per_atom": 54, "band_gap_eV": 1.6, "gap_is_direct": false, "least_direct_gap_eV": 1.74, "density_g_per_cm3": 3.23, "volume_Å3_per_atom": 28.2, "magnetic_order": "ferromagnetic", "kind_of_order_is_decided_in_this_method": false, "net_moment_μB_per_formula_unit": 1.0, "formation_energy_with_spin_orbit_eV_per_atom": -1.396, "band_gap_with_spin_orbit_eV": 1.6, "dimensions_of_bonding": 3, "is_polar": true, "nearest_neighbours_Å": {"Ti–Cl": 2.37, "Sn–Cl": 2.65, "In–Cl": 2.98}, "neighbours": {"In": "6 Cl (2 at 2.98, 2 at 3.15 and 2 at 3.34 Å)", "Ti": "6 Cl (2 at 2.37 and 4 at 2.49 Å) [TiCl₆ octahedron, angles 85 to 97°]", "Sn": "6 Cl (2 at 2.65, 2 at 2.83 and 2 at 3.00 Å)", "Cl1": "1 Ti at 2.49 Å, 1 Sn at 2.65 Å (Ti–Cl–Sn 98°) and 1 In at 3.15 Å", "Cl2": "1 Ti at 2.49 Å, 1 Sn at 2.83 Å and 1 In at 2.98 Å", "Cl3": "1 Ti at 2.37 Å, 1 Sn at 3.00 Å and 1 In at 3.34 Å"}, "shortest_distances_of_other_pairs_Å": {"Ti–Sn": 3.88}, "lowest_mixture_of_other_formulas": [{"formula": "InCl3", "space_group": "C2/m", "share_of_atoms": 0.444, "formation_energy_eV_per_atom": -1.377, "structure_is_by_analogy": true}, {"formula": "TiCl3", "space_group": "P-1", "share_of_atoms": 0.444, "formation_energy_eV_per_atom": -1.898, "structure_is_from": "the Materials Project"}, {"formula": "Sn", "share_of_atoms": 0.111}], "energy_above_that_mixture_meV_per_atom": 54}, "structure": {"cell": {"a": 7.623, "b": 10.672, "c": 6.252, "beta": 93.62}, "sites": [["In", "2a", 0, 0, 0], ["Ti", "2b", 0, 0.3271, 0.5], ["Sn", "2b", 0, 0.6904, 0.5], ["Cl", "4c", 0.1428, 0.4986, 0.7168], ["Cl", "4c", 0.1827, 0.1721, 0.711], ["Cl", "4c", 0.2109, 0.3206, 0.2379]], "relaxed_in": "r²SCAN+U+rVV10 (U = 1.4 eV on Ti)", "before_relaxation": {"source": "a calculated one from the Alexandria database", "space_group": "P312", "cell": {"a": 7.003, "c": 6.682}, "sites": [["In", "1a", 0, 0, 0], ["Ti", "1d", "1/3", "2/3", 0.5], ["Sn", "1f", "2/3", "1/3", 0.5], ["Cl", "6l", 0.0422, 0.3889, 0.2874]]}}, "notes_on_the_results": {"notes": ["The lowest orders that were compared lie within 1 meV per magnetic atom of each other, so in this method the crystal would order only below about 10 K, if at all, unless other pairs of spins couple more strongly.", "The crystal's relaxation moved far from the starting structure.", "The crystal's relaxation began in space group P312 with 9 atoms in the primitive cell, and didn't keep that symmetry.", "Through its 6 Cl, In shares corners with 6 Ti and 6 Sn. Through its 6 Cl, Ti shares edges with 3 Sn, and corners with 6 In. Through its 6 Cl, Sn shares edges with 3 Ti, and corners with 6 In.", "The magnetic order is undecided, since the lowest states are too close to rank with confidence.", "The gap depends on the order: in r²SCAN+U+rVV10 and on the same k-points, another state, with opposed spins and no net moment, has a gap that is 0.13 eV wider.", "Occupations of the d shells' natural orbitals, out of 1 for each spin, with U = 1.4 eV on Ti: Ti, majority 0.99, 0.29, 0.20, 0.12 × 2 and minority 0.24, 0.19, 0.10 × 2, 0.06.", "The electrons with a U may settle in several states, and this is the lowest that a search found in this cell. The orbitals with a U have less symmetry than the starting structure, and the atoms were free to follow.", "The band gap is indirect, from the zone-boundary point k = (0, 1, 0) to a point near k = (0.59, 0.01, −0.48). Both edges of the gap belong to the majority spin. The least direct gap within one spin lies at the zone-boundary point k = (0, 1, 0). Here k is in the reciprocal axes of the conventional cell."]}, "run_times": {"relaxation_and_ground_state": ["The learned potential PET-MAD, first guess at the structure, which DFT may not use (9 atoms): 12 s on 4 vCPUs (AMD EPYC).", "r²SCAN+U+rVV10 single point (9 atoms, 4×4×4 k-mesh, spin-polarised): 46 s on 4 vCPUs (Intel Xeon).", "r²SCAN+U+rVV10 search for the lowest filling of the orbitals, 3 runs (9 atoms, 12 k-points, spin-polarised, light settings): 22 s to 4.2 min each on 4 vCPUs (Intel Xeon), summing to 6.3 min.", "r²SCAN+U+rVV10 single point, 20 runs: from 7 s (9 atoms, 24 k-points, light settings) to 70 s (9 atoms, 4×4×4 k-mesh, spin-polarised) on 4 vCPUs (Intel Xeon), summing to 9.7 min.", "r²SCAN+U+rVV10 single point, 5 runs (18 atoms, spin-polarised, light settings): from 8 s (12 k-points) to 39 s (48 k-points) on 16 vCPUs (Intel Xeon), summing to 1.9 min.", "r²SCAN+U+rVV10 relaxation, 6 runs (spin-polarised): from 15 s (9 atoms, 150 k-points, 2 steps) to 40 s (9 atoms, 32 k-points, 9 steps) on 16 vCPUs (Intel Xeon), summing to 2.6 min.", "r²SCAN+U+rVV10 single point with band energies, 3 runs (9 atoms, 192 k-points, spin-polarised): from 23 s (bands at 30 k-points) to 46 s (bands at 101 k-points) on 16 vCPUs, summing to 1.8 min.", "r²SCAN+U+rVV10 single point with band energies (9 atoms, 24 k-points, bands at 19 k-points, spin-polarised): 38 s on 4 vCPUs (Intel Xeon).", "r²SCAN+U+rVV10+SOC single point with band energies (9 atoms, 24 k-points, bands at 19 k-points): 19 s on 16 vCPUs (Intel Xeon).", "Together these used 3.0 vCPU-hours."]}}